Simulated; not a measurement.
{"formula": "CsBiGeS4", "space_group": "P2_1/c", "property": "an insulator's quasiparticle gap, as photoemission measures it", "method": {"name": "a repeat of G₀W₀, starting from the crystal as relaxed in r²SCAN+rVV10", "program": "VASP 6.6.1", "settings": {"start": "r²SCAN"}, "as_run": ["VASP couldn't repeat G₀W₀ from r²SCAN. Its runs for the basis gave no result. GW on this cell needed more memory than we give it."], "the_first_calculation_in_general": "One step of many-body perturbation theory corrects a starting functional's band edges for screened exchange and correlation. Excitons, phonons and spin–orbit coupling, which usually lower absorption edges, are left out. Started from r²SCAN it averaged 0.1 eV above 24 simple solids' measured gaps, and started from HSE06 0.3, scattering by 0.2. From r²SCAN, shallow filled d levels left gaps too narrow, by 1.4 eV in CuCl and 0.5 in ZnO, probably partly because our basis is incomplete. Our DFT code calculates the quasiparticle levels. Our own scripts extrapolate them in plane waves and k-points, interpolate the corrections onto the crystal's denser bands, and for heavy atoms may estimate spin–orbit coupling from its effect in r²SCAN."}, "structure": {"cell": {"a": 6.543, "b": 6.847, "c": 18.995, "beta": 111.41}, "sites": [["Cs", "4e", 0.2103, 0.2523, 0.4667], ["Bi", "4e", 0.3166, 0.7054, 0.2766], ["Ge", "4e", 0.1228, 0.2267, 0.6621], ["S", "4e", 0.1471, 0.1689, 0.7806], ["S", "4e", 0.2267, 0.7547, 0.4096], ["S", "4e", 0.3127, 0.5157, 0.1402], ["S", "4e", 0.3007, 0.008, 0.1496]], "relaxed_in": "r²SCAN+rVV10", "starting_structure": "a measured one from the Crystallography Open Database"}, "values": {}, "notes_on_the_results": {"notes": ["VASP couldn't repeat G₀W₀ from r²SCAN. Its runs for the basis gave no result. GW on this cell needed more memory than we give it.", "On its main run's k-points VASP gives 3.72 eV and our DFT code 3.70. VASP's figure is set aside, since the two codes' PAW files differ in so small a basis."]}, "run_times": {"this_calculation": ["VASP, G₀W₀@r²SCAN quasiparticle energies with their ground state, 2 runs (28 atoms, 2 k-points): 39 min (2,100 bands, 105 eV screening cutoff) and 71 min (1,980 bands, 100 eV screening cutoff) on 60 vCPUs.", "VASP, G₀W₀@r²SCAN quasiparticle energies with their ground state, out of memory (28 atoms, 2 k-points, 165 eV screening cutoff): 2.1 min on 60 vCPUs (Intel Xeon).", "Together these used 111 vCPU-hours."]}}